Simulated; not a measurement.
{"material": "amorphous SiO₂/largely crystalline HfO₂ with an oxide layer of 50% Ce and 50% W", "family": "dipole layers between amorphous silica and largely crystalline hafnia", "design": {"dopant": "Ce", "codopant": "W", "share": 50}, "added_cations_1e14_per_cm2": {"Ce": 3.63, "W": 3.63}, "method": "Learned potentials made this structure. NEP89 quenched the two films, and PET-MAD relaxed them, and then, with every mass set to 25 u, melted the middle of the stack at 5000 K, held it at 3200 K for 4.5 ps, cooled it to 1400 K in 9 ps and then to 100 K, and relaxed it. r²SCAN at 500 eV (PAW, Γ point, dipole correction) then relaxed it for up to 12 steps, towards 0.12 eV/Å. Atoms tagged 0 stayed where the potentials put them, and those tagged 2 moved as one body. The undoped stacks' and crystalline oxides' values were calculated beforehand in the DFT code, with the same PAW files. A threshold shift is the vacuum step of a blank, which is the same stack with a layer of HfO₂, less this stack's.", "check_against_measurements": "This method missed its check: for six elements, differences between mean shifts were 0.32 V off, where 0.25 was allowed and predicting no change gives 0.44. That supports a large change's direction, and not its size. The other quantities are unchecked. No measured shift was compared for Ce. No measured shift was compared for W.", "limits": "There is no silicon channel, gate metal or fixed charge, and the layer was put at the interface by hand. The potentials have no explicit long-range electrostatics. PET-MAD's energies favour large dipoles more than r²SCAN's do, so it probably exaggerates differences between layers. The slab's free faces can set its gap. The melt's height is fixed by an assumed volume for each oxide, which the added thickness mostly repeats.", "note": "This is one small glass. Its step scatters from glass to glass by 0.6 to 1.2 V, depending on the layer, so only the mean of many is a prediction. A state's shares are as the DFT code divides it among the atoms, and another division would give other shares.", "zero_of_the_shifts": "The blank only adds HfO₂ to HfO₂, which should shift nothing, yet its vacuum step lies 0.26 ± 0.05 V from that of the stack with no layer, for an unknown cause. So the zero of these shifts is unsure by about that much, and those from the blank were mostly more negative than the measured ones.", "threshold_shift_of_all_cells_V": {"mean": -0.465, "standard_error": 0.059, "cells": 124, "mean_from_the_stack_with_no_layer": -0.196}, "r2SCAN": {"vacuum_step_hafnia_less_silica_eV": -2.693, "slab_gap_eV": 0.625, "highest_filled_state_shares": {"O": 0.95, "Si": 0.05, "Hf": 0.0, "Ce": 0.0, "W": 0.0}, "lowest_empty_state_shares": {"O": 0.04, "Si": 0.0, "Hf": 0.0, "Ce": 0.95, "W": 0.0}, "threshold_shift_V": 0.991, "largest_force_left_eV_per_angstrom": 0.928, "dopants": {"Ce": {"effective_coordination_number": 5.65, "oxygen_bond_angstrom": 2.247, "share_of_its_oxygens_on_Si": 0.14, "share_of_its_oxygens_on_Hf": 0.59}, "W": {"effective_coordination_number": 4.75, "oxygen_bond_angstrom": 1.853, "share_of_its_oxygens_on_Si": 0.14, "share_of_its_oxygens_on_Hf": 0.57}}, "Si_O_Si_bridges": 45, "oxygens_on_one_Si": 7, "O_O_bonds": 0}, "structure_from_the_learned_potentials": {"cell_angstrom": [10.5, 10.5, 30.0], "elements": "O O O O O Si Si Si Si O Si Si O O O O O O O O Si Si O O Si Si O O O O Si O O Si Si O O Si O O Si Si Si Si O Si O O O O O O Si Si O O O Si O O O O O Si O O O O O Si O O Hf O Hf Hf Hf Hf O O O O O O O O O O O Hf O O O O O O O O O O O O O O Hf Hf Hf O O O O O Hf Hf Hf O O O O O Hf Hf Hf Hf Hf Hf O Hf O Hf Hf O O O O O Hf Hf O O Hf O O O Ce O O O O O W O O O O O Ce O O O Ce O Ce O O W W O O W O O", "tags": "0110100111100100111001010110001111000011111110111000011100000000001110012211112111212112212221211212122112122121212112121221222211221111212221121111111111111111111111111111", "positions_angstrom": [[1.5, 6.109, 8.584], [0.234, 9.904, 11.741], [8.622, 8.571, 10.597], [9.453, 1.032, 5.258], [7.921, 8.741, 19.656], [4.208, 8.184, 6.263], [9.647, 2.476, 6.052], [9.527, 5.918, 13.311], [8.535, 6.963, 10.763], [3.72, 9.119, 10.492], [7.274, 4.556, 9.598], [3.072, 6.487, 8.451], [7.533, 4.379, 7.954], [0.37, 6.882, 13.359], [8.498, 3.562, 5.639], [2.8, 2.696, 7.577], [2.204, 1.568, 9.833], [0.528, 3.37, 10.67], [0.101, 5.672, 18.153], [9.347, 2.106, 7.616], [7.524, 4.675, 6.367], [9.621, 3.343, 11.496], [7.769, 8.031, 7.696], [3.143, 3.993, 10.581], [6.704, 9.218, 7.726], [0.273, 7.095, 8.922], [4.746, 3.224, 12.385], [3.265, 4.152, 5.492], [8.193, 6.123, 5.983], [9.105, 8.671, 5.456], [2.03, 2.839, 10.821], [6.7, 10.071, 13.46], [9.392, 0.372, 9.713], [5.454, 10.016, 12.448], [9.963, 10.041, 5.769], [0.976, 9.902, 5.25], [5.645, 8.907, 6.541], [2.952, 1.328, 8.441], [5.712, 0.241, 11.011], [2.289, 2.159, 12.317], [4.61, 4.432, 11.228], [4.063, 7.536, 11.34], [9.971, 9.498, 10.393], [3.788, 2.079, 13.014], [9.887, 6.35, 10.068], [2.338, 2.895, 6.02], [5.188, 8.403, 12.284], [3.594, 6.751, 9.942], [7.364, 6.145, 10.014], [3.351, 7.867, 7.616], [0.69, 3.065, 5.888], [9.98, 10.101, 7.391], [4.397, 5.188, 6.13], [4.841, 10.059, 9.806], [5.874, 9.056, 9.077], [9.092, 5.749, 14.843], [5.934, 4.643, 5.927], [2.359, 10.478, 5.865], [3.961, 5.355, 7.699], [3.424, 9.337, 5.443], [2.252, 0.192, 7.497], [2.692, 1.472, 5.27], [4.458, 0.77, 8.705], [8.807, 7.499, 6.589], [10.143, 7.243, 7.452], [4.354, 6.725, 5.516], [0.514, 8.593, 9.512], [8.394, 3.702, 10.461], [5.783, 4.131, 10.106], [9.003, 0.622, 8.173], [7.481, 0.161, 7.743], [4.689, 5.926, 11.851], [3.913, 5.024, 24.322], [5.063, 3.272, 24.746], [2.209, 8.399, 20.313], [7.679, 9.066, 14.791], [5.782, 8.422, 20.255], [2.273, 1.616, 20.461], [10.312, 3.282, 24.75], [9.518, 3.205, 17.465], [1.298, 6.76, 21.076], [9.181, 3.858, 20.064], [2.62, 3.28, 24.697], [4.039, 10.415, 16.721], [5.383, 5.024, 22.933], [10.437, 8.713, 19.735], [8.694, 0.473, 18.469], [5.382, 8.525, 22.93], [10.309, 10.281, 24.745], [5.162, 7.603, 16.653], [7.867, 10.28, 24.696], [7.909, 8.529, 22.739], [5.384, 1.527, 22.928], [3.901, 2.978, 20.732], [2.618, 10.277, 24.693], [9.277, 6.197, 20.71], [8.799, 8.057, 17.175], [2.662, 1.532, 22.738], [9.968, 1.519, 15.708], [2.66, 8.531, 22.733], [1.768, 9.356, 14.449], [5.06, 10.276, 24.743], [5.057, 6.774, 24.745], [1.4, 3.772, 16.395], [3.61, 5.008, 20.735], [1.248, 10.282, 23.22], [2.164, 9.426, 16.512], [7.911, 5.028, 22.741], [10.308, 6.778, 24.746], [2.408, 8.28, 18.318], [7.866, 6.782, 24.696], [9.492, 9.488, 14.226], [6.501, 3.276, 23.221], [5.507, 1.655, 20.367], [1.251, 3.282, 23.222], [6.143, 10.278, 21.046], [7.342, 5.467, 18.532], [7.912, 1.531, 22.74], [7.063, 3.954, 16.499], [7.87, 3.28, 24.698], [0.308, 4.954, 20.077], [3.91, 8.525, 24.319], [9.161, 8.529, 24.324], [5.656, 4.256, 17.914], [6.497, 6.776, 23.221], [9.164, 5.028, 24.325], [2.616, 6.781, 24.689], [3.916, 1.526, 24.321], [6.252, 2.343, 18.626], [7.564, 4.885, 20.521], [6.499, 10.277, 23.22], [0.132, 8.531, 22.934], [1.578, 10.26, 21.061], [6.621, 3.208, 21.188], [5.337, 4.977, 19.81], [3.851, 0.625, 19.8], [9.164, 1.531, 24.325], [9.029, 8.031, 21.058], [0.134, 1.535, 22.934], [2.662, 5.026, 22.736], [1.246, 6.78, 23.218], [1.964, 1.086, 16.231], [4.534, 5.778, 17.126], [0.132, 5.03, 22.932], [2.102, 5.997, 17.091], [5.551, 8.448, 18.356], [1.204, 1.937, 18.685], [1.339, 3.431, 21.094], [3.524, 8.032, 15.661], [2.528, 5.873, 14.746], [1.94, 7.43, 14.111], [6.829, 6.898, 21.14], [8.47, 6.725, 12.382], [0.344, 9.845, 17.395], [5.701, 1.731, 15.682], [7.452, 10.312, 16.238], [7.776, 1.787, 16.809], [2.816, 7.572, 12.528], [9.795, 4.509, 12.624], [3.442, 2.441, 14.574], [0.152, 0.505, 13.508], [4.296, 0.534, 13.088], [8.712, 5.548, 16.892], [2.394, 5.106, 19.226], [3.968, 2.944, 17.393], [4.016, 1.659, 16.156], [0.592, 2.336, 16.98], [6.717, 7.446, 15.516], [1.088, 7.522, 16.016], [9.372, 9.327, 18.282], [3.996, 7.426, 20.588], [9.54, 1.972, 12.361]]}, "structure_after_r2SCAN": {"cell_angstrom": [10.5, 10.5, 30.0], "elements": "O O O O O Si Si Si Si O Si Si O O O O O O O O Si Si O O Si Si O O O O Si O O Si Si O O Si O O Si Si Si Si O Si O O O O O O Si Si O O O Si O O O O O Si O O O O O Si O O Hf O Hf Hf Hf Hf O O O O O O O O O O O Hf O O O O O O O O O O O O O O Hf Hf Hf O O O O O Hf Hf Hf O O O O O Hf Hf Hf Hf Hf Hf O Hf O Hf Hf O O O O O Hf Hf O O Hf O O O Ce O O O O O W O O O O O Ce O O O Ce O Ce O O W W O O W O O", "tags": "0110100111100100111001010110001111000011111110111000011100000000001110012211112111212112212221211212122112122121212112121221222211221111212221121111111111111111111111111111", "positions_angstrom": [[1.5, 6.109, 8.584], [0.141, 9.97, 11.747], [8.583, 8.599, 10.568], [9.453, 1.032, 5.258], [7.387, 9.119, 19.202], [4.208, 8.184, 6.263], [9.647, 2.476, 6.052], [9.412, 5.994, 13.146], [8.43, 6.994, 10.636], [3.72, 9.144, 10.451], [7.168, 4.638, 9.542], [3.072, 6.487, 8.451], [7.533, 4.379, 7.954], [0.135, 7.095, 13.151], [8.498, 3.562, 5.639], [2.8, 2.696, 7.577], [2.202, 1.599, 9.827], [0.424, 3.382, 10.527], [-0.329, 5.989, 17.913], [9.347, 2.106, 7.616], [7.524, 4.675, 6.367], [9.548, 3.459, 11.388], [7.769, 8.031, 7.696], [3.024, 4.094, 10.525], [6.704, 9.218, 7.726], [0.262, 7.09, 8.916], [4.655, 3.27, 12.27], [3.265, 4.152, 5.492], [8.193, 6.123, 5.983], [9.105, 8.671, 5.456], [1.94, 2.909, 10.734], [6.449, 10.035, 13.708], [9.389, 0.386, 9.708], [5.317, 10.058, 12.548], [9.963, 10.041, 5.769], [0.976, 9.902, 5.25], [5.645, 8.907, 6.541], [2.952, 1.328, 8.441], [5.681, 0.231, 11.105], [2.163, 2.267, 12.252], [4.499, 4.526, 11.166], [3.986, 7.595, 11.322], [9.944, 9.504, 10.379], [3.668, 2.179, 12.918], [9.797, 6.349, 10.004], [2.338, 2.895, 6.02], [5.013, 8.454, 12.383], [3.619, 6.772, 9.922], [7.241, 6.244, 9.858], [3.351, 7.867, 7.616], [0.69, 3.065, 5.888], [9.98, 10.101, 7.391], [4.397, 5.188, 6.13], [4.868, 10.087, 9.823], [5.915, 9.093, 9.11], [8.972, 5.83, 14.683], [5.934, 4.643, 5.927], [2.359, 10.478, 5.865], [3.961, 5.355, 7.699], [3.424, 9.337, 5.443], [2.252, 0.192, 7.497], [2.692, 1.472, 5.27], [4.458, 0.77, 8.705], [8.807, 7.499, 6.589], [10.143, 7.243, 7.452], [4.354, 6.725, 5.516], [0.505, 8.574, 9.55], [8.276, 3.839, 10.454], [5.672, 4.238, 10.047], [9.003, 0.622, 8.173], [7.481, 0.161, 7.743], [4.568, 5.984, 11.887], [3.422, 5.417, 24.044], [4.572, 3.666, 24.468], [1.68, 8.78, 20.052], [7.615, 9.151, 14.992], [5.252, 8.809, 19.908], [1.84, 1.976, 20.21], [9.822, 3.675, 24.472], [9.241, 3.552, 17.252], [0.846, 7.109, 20.801], [8.686, 4.28, 19.797], [2.13, 3.673, 24.419], [3.524, 10.654, 16.733], [4.892, 5.417, 22.655], [9.9, 9.119, 19.439], [8.448, 0.972, 18.388], [4.891, 8.918, 22.652], [9.818, 10.674, 24.467], [4.785, 7.718, 16.347], [7.376, 10.673, 24.418], [7.418, 8.922, 22.461], [4.893, 1.92, 22.65], [3.45, 3.348, 20.522], [2.127, 10.67, 24.415], [8.801, 6.639, 20.457], [8.589, 8.248, 16.844], [2.171, 1.925, 22.46], [9.554, 1.848, 15.479], [2.169, 8.924, 22.455], [1.507, 9.573, 14.21], [4.569, 10.669, 24.465], [4.566, 7.167, 24.467], [1.083, 4.062, 16.122], [3.14, 5.362, 20.49], [0.757, 10.675, 22.942], [1.736, 9.682, 16.297], [7.42, 5.421, 22.463], [9.818, 7.171, 24.468], [1.903, 8.595, 18.085], [7.375, 7.176, 24.418], [9.265, 9.655, 14.159], [6.01, 3.669, 22.943], [5.07, 2.022, 20.183], [0.76, 3.676, 22.944], [5.725, 10.641, 20.775], [6.839, 5.862, 18.269], [7.422, 1.924, 22.462], [6.683, 4.237, 16.338], [7.379, 3.673, 24.42], [-0.165, 5.351, 19.838], [3.419, 8.918, 24.041], [8.67, 8.922, 24.046], [5.219, 4.549, 17.708], [6.006, 7.169, 22.943], [8.673, 5.421, 24.047], [2.125, 7.174, 24.411], [3.425, 1.919, 24.043], [5.886, 2.678, 18.458], [7.09, 5.307, 20.263], [6.008, 10.67, 22.942], [-0.359, 8.924, 22.656], [1.085, 10.653, 20.794], [6.15, 3.626, 20.935], [4.863, 5.349, 19.557], [3.437, 0.968, 19.605], [8.673, 1.924, 24.047], [8.446, 8.482, 20.688], [-0.357, 1.928, 22.656], [2.17, 5.419, 22.458], [0.755, 7.173, 22.94], [1.576, 1.367, 15.84], [4.068, 5.965, 16.854], [-0.359, 5.423, 22.654], [1.652, 6.25, 16.858], [5.041, 8.653, 18.007], [0.896, 2.217, 18.379], [0.853, 3.794, 20.816], [3.188, 8.305, 15.398], [2.22, 6.089, 14.592], [1.708, 7.655, 13.902], [6.333, 7.344, 20.834], [8.271, 6.643, 12.223], [-0.104, 10.222, 17.092], [5.442, 1.737, 15.767], [7.548, 10.48, 16.458], [7.5, 2.21, 16.783], [2.61, 7.696, 12.354], [9.851, 4.603, 12.517], [3.344, 2.671, 14.451], [-0.013, 0.698, 13.415], [4.158, 0.637, 13.094], [8.267, 5.948, 16.66], [1.946, 5.42, 18.977], [3.596, 3.162, 17.254], [3.704, 1.842, 16.055], [0.266, 2.623, 16.692], [6.557, 7.472, 15.511], [0.731, 7.8, 15.77], [8.863, 9.766, 17.912], [3.503, 7.854, 20.31], [9.374, 2.103, 12.258]]}, "run_times": ["melt and quench of 2 cells with the learned potential PET-MAD, 64 runs (172 atoms): 3,196 to 5,453 s each on 4 vCPUs (AMD EPYC).", "r²SCAN relaxation, 128 runs (172 atoms): 432 to 8,788 s each on 16 vCPUs (AMD EPYC, Intel Xeon).", "HSE06 single point, 4 runs (172 atoms): 599 to 1,943 s each on 16 vCPUs (AMD EPYC, Intel Xeon)."]}